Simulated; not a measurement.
{"fragment": "Ru(C6H6)(chd)", "formula": "RuC12H14", "abbreviations": {"chd": "1,3-cyclohexadiene, C6H8", "C6H6": "benzene, C6H6"}, "face": "RuAl(110)", "about": "Part of a network of reactions for the thermal atomic layer deposition of RuAl on itself. The slab was cut from the crystal at rev-vdW-DF2's lattice (a = 2.993 Å), and is 6.3 Å thick, with its lowest 50% of atoms held and Al and Ru outermost. In rev-vdW-DF2 its surface energy is 42% above that of the lowest face that was tried, (100), at chemical potentials midway between those of the film's equilibria with its two neighbouring solids. In rev-vdW-DF2's tests of this slab with Cl, CO and an adatom, a finer k-mesh than the energies' moved an energy of adsorption by up to 0.007 eV (0.4%), a wider cell (where the site was the same) by 0.01 eV (0.6%), and more held layers by 0.05 eV (2.7%), where the percentages are of those energies' mean size. The clean slab has no moment in rev-vdW-DF2, but r²SCAN+rVV10 has a magnetic state that is 1 meV an atom lower, which isn't used.", "method": "Plane-wave PAW DFT. rev-vdW-DF2 made the structures and vibrations, from starts that learned potentials proposed, and r²SCAN+rVV10, optB88-vdW and RPBE are single points on those structures. optB88-vdW is close kin to rev-vdW-DF2, so their agreement shows little, and RPBE has no dispersion, so it binds large fragments too weakly. A star marks what is adsorbed. Each fragment is alone in its cell on a clean face, where a film that grows is crowded and rough. Energies are electronic, with no zero-point energy unless they say so. The slab is Al56Ru56, with its lowest 56 atoms held, in a cell of 1.77 nm² by 27.5 Å, with a dipole correction. Its k-mesh is 2×2 shifted for structures and 3×3 shifted for energies, which are extrapolated from a Gaussian smearing of 0.2 eV. Each energy had a search for lower electronic states. rev-vdW-DF2's also tested for a magnet, and the other methods have spin only where it found one. Free molecules and solids were relaxed in rev-vdW-DF2 too, in cells and meshes of their own, and each method has one cutoff for them and the slab. Atoms count as bonded within 1.22 times the sum of their covalent radii plus 0.1 Å, and hollows of different stacking aren't told apart. Wavenumbers are with the slab held still, so by the reduced mass the stretch of a bond to one of its atoms is too low, by up to about half where that atom is much the lighter.", "search": "The learned potential PET-MAD relaxed 112 starts, which were made by bringing the free molecule down onto the face, so a form that lies behind a barrier isn't among them. It then tried 96 changes to the lowest. Another learned potential relaxed 144 more starts. DFT relaxed 4 of the proposed structures. Its metal stayed off the slab. ", "known_errors": ["Against 9 binding energies of H, O and small molecules on Ru, Rh and Ir, derived from measurements, the mean absolute error was 0.33 eV (29% of the mean size) in rev-vdW-DF2, 0.49 (43%) in r²SCAN+rVV10, 0.33 (29%) in optB88-vdW and 0.29 (25%) in RPBE. In rev-vdW-DF2, all of them were too strong. RPBE's error is mostly that of NH₃ and two alkanes, which it binds too weakly or not at all. In rev-vdW-DF2, 7 differences between them of over 0.2 eV (0.61 on average) were 25% off, and 100% had the right sign. So rev-vdW-DF2 missed our pass mark (0.2 eV and 25%, with differences under 50% off and 85% right in sign). Trends between faces are barely tested. No measured case had a halogen, a precursor or a large ligand, or was on Mo or a compound.", "In all 26 whole reactions that were checked against tabulated enthalpies (of metal halides, carbonyls and RuO₄), all four methods put the way from the gaseous precursor to the film too far uphill, by a mean 1.6 to 1.9 eV a molecule (47% to 57% of the mean size). Their spread doesn't show this error, and how it's shared among the steps is unknown.", "A random 75 early fragments were searched again, about three times as hard and from another seed. In rev-vdW-DF2 that found a state over 0.1 eV lower (3% of a mean formation energy) in 6 of them, by at most 0.8 eV. The larger ones among them had had about 50 to 65 starts on PET-MAD, where later ones have 112."], "first_starts_that_became_something_else_on_PET-MAD": {"Ru(cyclo[CCHCHCHCHCH])(chd)* + H*": 2}, "adsorption_energy_eV": {"reaction": "Ru(C6H6)(chd)(g) → Ru(C6H6)(chd)*", "rev-vdW-DF2": -1.12, "r²SCAN+rVV10": -1.27, "optB88-vdW": -1.08, "RPBE": 0.39, "range": "1.66 eV, 172% of their mean size (0.19 eV without RPBE)", "signs": "differ, but only by RPBE's"}, "formation_energy_eV": {"reaction": "Ru(solid) + 12 CH4(g) → Ru(C6H6)(chd)* + 17 H2(g)", "rev-vdW-DF2": 12.64, "r²SCAN+rVV10": 14.15, "optB88-vdW": 12.65, "RPBE": 15.72, "range": "3.08 eV, 22% of their mean size (1.51 eV without RPBE)", "signs": "agree"}, "desorption": {"about": "Whole, by detailed balance with an ideal gas, assuming that every collision sticks with no barrier, on 15 sites a nm². It may react sooner. The adsorbate's atoms vibrate harmonically on a rigid slab, with imaginary modes and those under 50 cm⁻¹ raised to that, which understates the entropy of what is loosely bound.", "°C": [200, 300, 400], "rev-vdW-DF2_zero_point_change_on_adsorbing_eV": -0.05, "free_energy_of_adsorption_at_10_Pa_eV": {"rev-vdW-DF2": [0.21, 0.48, 0.75], "r²SCAN+rVV10": [0.05, 0.32, 0.59], "optB88-vdW": [0.24, 0.51, 0.78]}, "log10_rate_constant_per_s": {"rev-vdW-DF2": [5.9, 7.9, 9.2], "r²SCAN+rVV10": [4.3, 6.5, 8.1], "optB88-vdW": [6.2, 8.1, 9.4], "range": [1.9, 1.6, 1.3]}, "unbound_at_this_structure_or_too_weakly_bound_for_a_rate_in": ["RPBE"]}, "in_rev-vdW-DF2": {"bonded": "C to 1 Ru (×4)", "bonds_to_the_slab_Å": {"C16–Ru(s)": [2.38], "C22–Ru(s)": [2.39], "C24–Ru(s)": [2.38], "C26–Ru(s)": [2.33]}, "own_bonds_Å": {"Ru1–C2": 2.14, "Ru1–C4": 2.12, "C2–C4": 1.43, "Ru1–C6": 2.14, "C4–C6": 1.44, "C6–C8": 1.52, "C8–C11": 1.54, "Ru1–C14": 2.19, "C2–C14": 1.43, "C11–C14": 1.52, "Ru1–C16": 2.31, "Ru1–C18": 2.17, "C16–C18": 1.46, "Ru1–C20": 2.18, "C18–C20": 1.43, "Ru1–C22": 2.32, "C20–C22": 1.45, "Ru1–C24": 2.3, "C22–C24": 1.45, "Ru1–C26": 2.33, "C16–C26": 1.45, "C24–C26": 1.48}, "bader_charge_e": -0.2, "bader_charges_e": {"Ru1": 0.64, "C2": -0.1, "C4": -0.11, "C6": -0.1, "C8": 0.06, "C11": 0.06, "C14": -0.12, "C16": -0.15, "C18": -0.15, "C20": -0.12, "C22": -0.14, "C24": -0.19, "C26": -0.18}, "work_function_eV": {"clean": 4.91, "with_it": 4.33}, "d_band_centre_of_the_bonded_atoms_when_clean_eV": -0.83, "largest_move_of_a_slab_atom_Å": 0.18, "wavenumbers_cm-1": "25 35 47 60 67 77 86 118 162 189 231 259 273 353 362 387 406 409 452 490 516 552 557 572 615 760 784 787 797 819 830 834 841 844 866 877 881 889 914 935 948 960 981 994 1007 1051 1082 1090 1097 1116 1125 1163 1222 1240 1286 1298 1305 1311 1353 1368 1384 1393 1410 1415 1419 1440 1452 2893 2907 2948 2968 3023 3025 3049 3060 3061 3076 3084 3087 3093 3095", "poses_and_their_eV_above_it_on_the_structures_mesh": [["C to 1 Ru (×4)", 0.0], ["C to 1 Ru (×3)", 0.04], ["C to 1 Ru (×2)", 0.05]], "structure_Å": "Ru1 0.00 0.00 4.22; C2 1.10 0.20 6.05; H3 2.00 0.83 6.09; C4 -0.20 0.76 6.19; H5 -0.35 1.83 6.37; C6 -1.28 -0.16 5.93; H7 -2.28 0.28 5.85; C8 -1.23 -1.57 6.49; H9 -1.55 -1.56 7.55; H10 -1.98 -2.19 5.95; C11 0.18 -2.17 6.34; H12 0.14 -3.09 5.73; H13 0.58 -2.47 7.32; C14 1.12 -1.18 5.68; H15 2.09 -1.59 5.38; C16 -1.30 -0.66 2.43; H17 -2.16 -1.27 2.70; C18 -1.37 0.77 2.72; H19 -2.34 1.23 2.90; C20 -0.19 1.58 2.73; H21 -0.27 2.65 2.90; C22 1.11 1.00 2.45; H23 2.00 1.57 2.70; C24 1.21 -0.44 2.31; H25 2.16 -0.93 2.53; C26 -0.01 -1.28 2.28; H27 0.11 -2.34 2.51; Ru(s) -0.96 -1.25 0.15; Ru(s) 1.49 0.49 0.14"}, "run_times": ["a search for a fragment's poses with the learned potential PET-MAD (139 atoms): 1,033 s on 16 vCPUs (AMD EPYC).", "relaxations with a learned potential, and not DFT (139 atoms): 38 s on one shared H100.", "rev-vdW-DF2 relaxation of a slab, 5 runs (112 to 139 atoms): 59 to 1,493 s each on 16 vCPUs (AMD EPYC, Intel Xeon).", "rev-vdW-DF2 single point on a slab, with a search for lower electronic states, 4 runs (112 to 139 atoms): 66 to 1,831 s each on 16 vCPUs (AMD EPYC, Intel Xeon).", "r²SCAN+rVV10 single point on a slab, with a search for lower electronic states, 2 runs (112 to 139 atoms): 235 to 265 s each on 16 vCPUs (AMD EPYC).", "optB88-vdW single point on a slab, with a search for lower electronic states, 2 runs (112 to 139 atoms): 109 to 145 s each on 16 vCPUs (AMD EPYC, Intel Xeon).", "RPBE single point on a slab, with a search for lower electronic states, 2 runs (112 to 139 atoms): 84 to 295 s each on 16 vCPUs (Intel Xeon).", "rev-vdW-DF2 force constants of an adsorbate by finite differences in the DFT code, 5 runs (139 atoms): 1,138 to 6,838 s each on 16 vCPUs (Intel Xeon)."]}